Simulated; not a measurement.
{"formula": "Tl3Bi2PuS6", "space_group": "C2/m", "property": "electric field gradients and quadrupole couplings", "method": {"name": "r²SCAN+rVV10", "program": "dft", "known_error": "In our tests on 74 crystals, none a known magnet or with a U, 83 quadrupole couplings lay typically 10% from the measured ones, but small ones can be far off, and in four salts with nearly degenerate d orbitals Fe's Mössbauer splittings were mostly 1.6 to 3 times too large."}, "notes": ["The gradients are for atoms at rest. Vzz is the tensor's principal value of largest size. A coupling is the size of eQVzz/h, for the isotope's tabulated quadrupole moment Q (Stone, IAEA, INDC(NDS)-0833, 2021, and for Bi arXiv:2503.19488). A site's number counts its element's sites in the structure's order. The gradients are calculated with harder PAW data than usual, which can change the gradients at elements other than Bi by about a tenth.", "Spin–orbit coupling is left out, which can move the gradients at and beside Tl, Bi and Pu. In our tests it moved some heavy elements' by next to nothing, and Bi's in Bi₂Se₃ by over half.", "The gradients are those of the magnetic state, whose order, uneven filling of the orbitals or slight distortion can give a site a gradient or an asymmetry that the structure's symmetry forbids. Where it makes a site's atoms differ, the largest is given. An NQR line leaves out the hyperfine field of that order, which would split it.", "The remaining notes are on the crystal's structure and ground state.", "A partly filled 5f shell has several states in r²SCAN, and a calculation can end in one that is up to 0.1 eV per atom above the lowest, with another gap and another ranking of the magnetic orders.", "r²SCAN puts the filled 5f levels of plutonium too high and the empty ones too low, so the real gap may be much wider than r²SCAN's.", "The ground state's two gaps alone don't show whether spin–orbit coupling has inverted the bands.", "With spin–orbit coupling a gap in r²SCAN+rVV10 is usually too narrow, unless the bands are inverted, so it needn't be nearer the real one than the gap without.", "r²SCAN+rVV10 can choose the wrong magnetic order, or give one to a crystal that really has none."], "caution": "The crystal's structure or ground state is in some doubt; see the notes after the results.", "values": {"sites": {"Tl1": {"Vzz_1e21_V_per_m2": -6.34, "asymmetry": 0.09}, "Tl2": {"Vzz_1e21_V_per_m2": -6.06, "asymmetry": 0.1}, "Bi": {"Vzz_1e21_V_per_m2": -2.32, "asymmetry": 0.05, "Vzz_axis": "at 53° to its shortest bond (to S)", "isotope": "209Bi", "quadrupole_coupling_size_MHz": 23.7, "highest_NQR_line_MHz": 3.94}, "Pu": {"Vzz_1e21_V_per_m2": null}, "S1": {"Vzz_1e21_V_per_m2": -6.7, "asymmetry": 0.09, "isotope": "33S", "quadrupole_coupling_size_MHz": 11.2, "highest_NQR_line_MHz": 5.63}, "S2": {"Vzz_1e21_V_per_m2": -5.65, "asymmetry": 0.1, "isotope": "33S", "quadrupole_coupling_size_MHz": 9.48, "highest_NQR_line_MHz": 4.75}}}, "structure": {"cell": {"a": 7.126, "b": 12.297, "c": 7.732, "beta": 107.88}, "sites": [["Tl", "2a", 0, 0, 0], ["Tl", "4g", 0, 0.3329, 0], ["Bi", "4h", 0, 0.1667, 0.5], ["Pu", "2d", 0, 0.5, 0.5], ["S", "4i", 0.238, 0, 0.7097], ["S", "8j", 0.235, 0.3351, 0.7079]], "relaxed_in": "r²SCAN+rVV10", "starting_structure": "a calculated one from the Alexandria database"}, "ground_state": {"method": "r²SCAN+rVV10", "program": "dft", "energy_above_hull_meV_per_atom": 1, "magnetic_order": "antiferromagnetic", "kind_of_order_is_decided_in_this_method": false}, "notes_on_the_results": {"notes": ["In 10²¹ V/m², Vzz comes out as +10.3 (asymmetry 0.46) at Pu. That isn't given as a value, since the f shell may be partly filled, and this calculation can't be relied on for which of its orbitals are filled.", "By Löwdin's projections, Bi's p orbital along the axis of Vzz holds 0.71 electrons, and the two across it 0.70 each on average. These counts move charge from anions to cations, so they compare only between sites with like neighbours, and to about 0.03 electron. In our tests an imbalance of under 0.2 electron followed the gradient poorly.", "The remaining notes are on the crystal's structure and ground state.", "The ground state's moments on plutonium are the spins alone, without the orbital moments that spin–orbit coupling brings. The real moments on plutonium, and their order, may be quite different, or they may vanish.", "The magnetic order is undecided, since the lowest states are too close to rank with confidence.", "The magnetic order is in doubt, since the runs that ranked the orders may have filled the orbitals differently."]}, "run_times": {"this_property": ["r²SCAN+rVV10 single point with electric field gradients (24 atoms, 75 k-points, spin-polarised, 800 eV cutoff): 32 min on 16 vCPUs (Intel Xeon).", "r²SCAN+rVV10 single point (24 atoms, 75 k-points, spin-polarised): 4.2 min on 16 vCPUs (Intel Xeon).", "Together these used 9.6 vCPU-hours."]}}